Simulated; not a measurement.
{"formula": "GaAs", "space_group": "F-43m", "property": "the electronic and static permittivities, Born charges and optical vibrations at Γ", "method": {"name": "the dielectric response, starting from the crystal as relaxed in revPBE", "program": "our DFT code", "as_run": ["Our DFT code calculated the response to a field and the vibrations at Γ by perturbation theory in revPBE, for the relaxed crystal. The k-mesh may be coarse for the vibrations. It wasn't refined further, since a small error in their forces would change the static permittivity by under 4%."], "in_general": "Perturbation theory gives the electronic permittivity and, except in most magnets, the Born charges. Where it can't take the ground state's functional, another stands in. Harmonic vibrations give the ions' part. Against measurements, r²SCAN's electronic permittivity was typically 5% off (HSE06's 2%), at worst 31% high or 66% low, and the top frequency 3%. Across 120 crystals, r²SCAN's static permittivity was typically 4% off below 20, and 21% above. Our DFT code gives the electrons' response and force constants. A repeat uses VASP. Our own scripts take slopes where runs give only forces or Berry phases, impose symmetry and sum rules, find the modes, and apply Gonze and Lee's formulas.", "caveats": ["In our tests r²SCAN's ε∞ was 7% above measurement in GaAs, but 29% in Cu₂O, whose band edge has d states."]}, "notes": ["Our DFT code calculated the response to a field and the vibrations at Γ by perturbation theory in revPBE, for the relaxed crystal. The k-mesh may be coarse for the vibrations. It wasn't refined further, since a small error in their forces would change the static permittivity by under 4%."], "caution": "Some of these results are doubtful; see the notes after them.", "structure": {"cell": {"a": 5.788}, "sites": [["Ga", "4a", 0, 0, 0], ["As", "4c", 0.25, 0.25, 0.25]], "relaxed_in": "revPBE", "starting_structure": "a measured one from the Crystallography Open Database"}, "values": {"electronic_permittivity": null, "static_permittivity": null, "refractive_index": null, "birefringence": null, "lowest_optical_vibration_at_Γ_in_cm⁻¹": null, "highest_vibration_at_Γ_without_the_longitudinal_shift_in_cm⁻¹": null, "highest_vibration_at_Γ_with_the_longitudinal_shift_in_cm⁻¹": null}, "notes_on_the_results": {"notes": ["This tool's values are printed only as calculated, and are too unsure to count as results. In revPBE the gap is only 0.09 eV, which is under the limit that we set for relying on the response to a field.", "Electronic permittivity ε∞, with the ions held: 16.71. Well below the gap and above the vibrations, the mean gives a refractive index of 4.087. In revPBE, whose gaps are usually too narrow, the least direct gap is only 0.09 eV, so the index and the figures that follow from it may be too large. In our tests r²SCAN's ε∞ was 7% above measurement in GaAs, but 29% in Cu₂O, whose band edge has d states.", "Born charges in e, as means over directions: Ga +2.26, As −2.26.", "Static permittivity, with the ions free and the cell held: 19.1. The ions' part comes from the vibration at 247 cm⁻¹, whose kinetic energy is 52% Ga and 48% As.", "Optical vibrations at Γ, without the longitudinal shift, in cm⁻¹: 247* (×3). Those marked * are infrared-active. With the field that a long polar wave brings, the highest frequency in any direction is 264 cm⁻¹."], "on_the_method": {"caveats": ["This tool's values are printed only as calculated, and are too unsure to count as results.", "In revPBE, whose gaps are usually too narrow, the least direct gap is only 0.09 eV, so the index and the figures that follow from it may be too large."]}}, "run_times": {"this_calculation": ["Our DFT code, revPBE DFPT Γ-point phonons, permittivity and Born charges with their ground state (2 atoms, 9×9×9 k-mesh, 12×12×12 non-uniform k-mesh for the field's response in a reduced basis): 69 s on 4 vCPUs (Intel Xeon)."]}}